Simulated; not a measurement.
{"formula": "LiScAs2O7", "space_group": "C2", "property": "piezoelectric response", "method": {"name": "r²SCAN, from the Berry phases and stresses of strained cells, the Born charges and the vibrations at Γ, at 0 K", "program": "dft", "known_error": "In our tests of r²SCAN on three crystals like wurtzite, d₃₃ was 2 to 20% from the measured one, and a soft crystal's coefficients, or those whose electrons' and atoms' parts largely cancel, can be much further off."}, "notes": ["The remaining notes are on the crystal's structure and ground state.", "The gap in r²SCAN is typically 20 to 30% too narrow, by our tests."], "structure": {"cell": {"a": 6.794, "b": 8.557, "c": 4.857, "beta": 103.97}, "sites": [["Li", "2a", 0, 0, 0], ["Sc", "2a", 0, 0.3798, 0], ["As", "4c", 0.2161, 0.7141, 0.409], ["O", "2b", 0, 0.7861, 0.5], ["O", "4c", 0.1116, 0.1957, 0.2814], ["O", "4c", 0.1755, 0.5415, 0.2506], ["O", "4c", 0.2475, 0.857, 0.1872]], "relaxed_in": "r²SCAN", "starting_structure": "a calculated one from the Materials Project"}, "values": {"largest_longitudinal_e_C_per_m2": null, "largest_longitudinal_d_pC_per_N": null, "largest_shear_d_pC_per_N": null, "size_of_hydrostatic_d_pC_per_N": null, "largest_longitudinal_g_mV_m_per_N": null, "largest_thickness_coupling_k2_percent": null, "largest_shear_thickness_coupling_k2_percent": null, "largest_clamped_film_e31f_C_per_m2": null, "largest_harvesting_figure_GPa": null, "e_C_per_m2": null, "d_pC_per_N": null}, "ground_state": {"method": "r²SCAN", "program": "dft", "energy_above_hull_meV_per_atom": 0, "magnetic_order": "none"}, "notes_on_the_results": {"notes": ["No reliable coefficients were found. A vibration at Γ is imaginary, at 44i cm⁻¹, so in r²SCAN the crystal would distort, unless zero-point motion or heat holds it. The response to a strain is given only at a minimum. That vibration's kinetic energy is 50% Li and 48% O. Moving the atoms along the vibration at 44i cm⁻¹ would lower the space group to P1."]}, "run_times": {"this_property": ["r²SCAN DFPT Γ-point phonons, permittivity and Born charges with their ground state (11 atoms, 75 k-points, further k-points of its own for the field's response): 24 s on 16 vCPUs (AMD EPYC)."]}}